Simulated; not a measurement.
{"formula": "WMo2Se4S2", "space_group": "P3m1", "property": "electric field gradients and quadrupole couplings", "method": {"name": "r²SCAN+rVV10", "program": "dft", "known_error": "In our tests on 74 crystals, 83 quadrupole couplings of various elements lay typically 10% from the measured ones, and within 25% four times in five, though small ones can be far off."}, "notes": ["The gradients are for atoms at rest. Vzz is the tensor's principal value of largest size. A coupling is the size of eQVzz/h, for the isotope's tabulated quadrupole moment Q (Stone, IAEA, INDC(NDS)-0833, 2021). A site's number counts its element's sites in the structure's order.", "Spin–orbit coupling is left out, which can move the gradients at and beside W. In our tests it moved some heavy elements' by next to nothing, and Bi's in Bi₂Se₃ by over half.", "We haven't compared a gradient at W with measurement, so the known error doesn't cover it."], "caution": "The crystal's structure or ground state is in some doubt; see the notes after the results.", "values": {"sites": {"W": {"Vzz_1e21_V_per_m2": -19.1, "asymmetry": 0.0}, "Mo1": {"Vzz_1e21_V_per_m2": -6.25, "asymmetry": 0.0, "isotope": "95Mo", "quadrupole_coupling_size_MHz": 3.32, "highest_NQR_line_MHz": 0.997}, "Mo2": {"Vzz_1e21_V_per_m2": -6.32, "asymmetry": 0.0, "isotope": "95Mo", "quadrupole_coupling_size_MHz": 3.36, "highest_NQR_line_MHz": 1.01}, "Se1": {"Vzz_1e21_V_per_m2": -10.0, "asymmetry": 0.0}, "Se2": {"Vzz_1e21_V_per_m2": -10.2, "asymmetry": 0.0}, "Se3": {"Vzz_1e21_V_per_m2": -10.5, "asymmetry": 0.0}, "Se4": {"Vzz_1e21_V_per_m2": -10.0, "asymmetry": 0.0}, "S1": {"Vzz_1e21_V_per_m2": -5.64, "asymmetry": 0.0, "Vzz_axis": "along c", "isotope": "33S", "quadrupole_coupling_size_MHz": 9.47, "highest_NQR_line_MHz": 4.73}, "S2": {"Vzz_1e21_V_per_m2": -5.44, "asymmetry": 0.0, "Vzz_axis": "along c", "isotope": "33S", "quadrupole_coupling_size_MHz": 9.14, "highest_NQR_line_MHz": 4.57}}}, "structure": {"cell": {"a": 3.255, "c": 19.965}, "sites": [["W", "1a", 0, 0, 0], ["Mo", "1a", 0, 0, 0.3498], ["Mo", "1b", "1/3", "2/3", 0.6801], ["Se", "1a", 0, 0, 0.5962], ["Se", "1a", 0, 0, 0.7639], ["Se", "1b", "1/3", "2/3", 0.2659], ["Se", "1b", "1/3", "2/3", 0.4337], ["S", "1b", "1/3", "2/3", 0.0769], ["S", "1b", "1/3", "2/3", 0.9231]], "relaxed_in": "r²SCAN+rVV10", "starting_structure": "a calculated one from the Alexandria database"}, "ground_state": {"method": "r²SCAN+rVV10", "program": "dft", "energy_above_hull_meV_per_atom": 21, "magnetic_order": "none"}, "notes_on_the_results": {"notes": ["By Löwdin's projections, S1's p orbital along the axis of Vzz holds 1.57 electrons, and the two across it 1.40 each on average; S2's p orbital along the axis of Vzz holds 1.56 electrons, and the two across it 1.41 each on average. These counts move charge from anions to cations, so they compare only between sites with like neighbours, and to about 0.03 electron. In our tests an imbalance of under 0.2 electron followed the gradient poorly.", "The remaining notes are on the crystal's structure and ground state.", "At its size, the gap in r²SCAN+rVV10 is typically 20 to 40% too narrow, by our tests, and can be under half the real one."]}, "run_times": {"this_property": ["r²SCAN+rVV10 single point with electric field gradients (9 atoms, 288 k-points): 29 s on 4 vCPUs (AMD EPYC).", "r²SCAN+rVV10 single point (9 atoms, 288 k-points): 29 s on 4 vCPUs (AMD EPYC).", "Together these used 3.9 vCPU-minutes."]}}